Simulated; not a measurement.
{"formula": "MoICl3", "space_group": "Cc", "property": "orbital make-up of the electronic states", "method": {"name": "r²SCAN+U+rVV10 (U = 2.7 eV on Mo), with Löwdin's projections of the states", "program": "our DFT code", "known_error": "In our tests on eleven compounds of Cr to Ni, VASP's U, which acts on other orbitals than our DFT code's, gave the d states 1 to 9 points more of the valence edge, in one made the lowest empty state another band's, and moved the d states' centre up by up to 0.4 eV and the anion's p down by up to 0.6 in the five where those were compared, while another choice of orbitals often changes a share by 10 to 60% of itself."}, "notes": ["Our DFT code projects the states on free atoms' orbitals, made orthogonal by Löwdin's method, and our own script averages over energy, so counts and shares are approximate.", "A shell's centre is the mean energy of the middle 80% of its filled states, over all its element's atoms, and its marks are the means around their 10% and 90% points. Its count includes its share of the bonds, so a formally empty shell has one too.", "Energies are from the Fermi level, and states are counted down to −17 eV. A shell may have gaps between its marks, so its centre is a mean and needn't be a level. Weight in a distant band can pull a mark far out, and the centre too.", "The U lowers the filled states of the shell that it acts on and raises the empty ones, so these figures depend on its size.", "Densities of states are of both spins, and are converged to about 5%, except beside narrow peaks and in dips. Those at the Fermi level are averaged over about 0.1 eV, so beside a steep edge they take in its tail.", "The rest of the states lies in shells that aren't named, such as most elements' outer s, or in no orbital, as between the atoms. Most metals' empty p shells aren't projected on, so their neighbours' counts and shares take in part of that weight.", "These states are calculated without spin–orbit coupling, which would split I 5p.", "The remaining notes are on the crystal's structure and ground state.", "r²SCAN+U+rVV10 can choose the wrong magnetic order, or give one to a crystal that really has none."], "caution": "The crystal's structure or ground state is in some doubt; see the notes after the results.", "values": {"filled_shells": {"Mo 4d": {"electrons_per_atom": 4.6, "centre_eV": -3.25, "lower_mark_eV": null, "upper_mark_eV": -0.7}, "I 5p": {"electrons_per_atom": 4.9, "centre_eV": -2.08, "lower_mark_eV": -4.0, "upper_mark_eV": -0.7}, "Cl 3p": {"electrons_per_atom": 5.4, "centre_eV": -2.95, "lower_mark_eV": -4.7, "upper_mark_eV": -1.1}}, "states_at_the_fermi_level_per_eV_per_atom": 0.13, "mean_states_per_eV_per_atom_in_ranges_from_the_fermi_level": {"−1.5 to 0 eV": 0.74, "−0.3 to 0 eV": 0.21, "0 to 0.3 eV": 0.27, "0 to 1.5 eV": 0.13}, "shares_at_the_fermi_level_percent": {"I 5p": 51, "Cl 3p": 31, "Mo 4d": 17, "the rest": 2}, "states_at_the_fermi_level_per_eV_per_atom_of_its_element": {"Mo 4d": 0.11, "I 5p": 0.33, "Cl 3p": 0.066}}, "structure": {"cell": {"a": 7.277, "b": 14.978, "c": 6.183, "beta": 126.46}, "sites": [["Mo", "4a", 0, 0.0679, 0], ["I", "4a", 0.2349, 0.3062, 0.5073], ["Cl", "4a", 0.2354, 0.0528, 0.4963], ["Cl", "4a", 0.2494, 0.1778, 0.0417], ["Cl", "4a", 0.268, 0.4438, 0.0078]], "relaxed_in": "r²SCAN+U+rVV10 (U = 2.7 eV on Mo)", "starting_structure": "a calculated one from the Alexandria database"}, "ground_state": {"method": "r²SCAN+U+rVV10", "program": "our DFT code", "energy_above_hull_meV_per_atom": 172, "magnetic_order": "ferromagnetic"}, "notes_on_the_results": {"notes": ["Part of Mo 4d lies far down, among the s bands, which pull its lower mark down to −7.0 eV, so that isn't given as a value.", "Within 1.5 eV of the Fermi level the density of states, per eV and atom and averaged over about 0.1 eV, is highest (1.12) at −0.95 eV. Within 1.5 eV of the Fermi level it is lowest (0.000) at the upper end of that range.", "The remaining notes are on the crystal's structure and ground state.", "The electrons with a U may settle in several states, and this is the lowest that a search found in this cell.", "A U works against bonds between atoms of Mo or W, and favours moments in their place. In this crystal, atoms of Mo or W have moments, and their polyhedra share edges or faces. Not all such neighbours really bond. But if these do, their moments, their couplings and the gap may be false, and a form with shorter bonds may be more stable.", "The crystal comes out as a metal with its U, which suits insulators: a U favours moments, and an order of charges or orbitals that would open a gap can be missed."]}, "run_times": {"this_property": ["Our DFT code, r²SCAN+U+rVV10 single point with density of states (10 atoms, 7×7×7 k-mesh, 12×12×12 k-mesh for the density of states, spin-polarised): 5.6 min on 16 vCPUs (Intel Xeon)."]}}